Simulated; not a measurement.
{"molecule": "Ru(vtms)(CO)4", "what": "How tetracarbonyl(vinyltrimethylsilane)ruthenium ionises, takes up an electron and breaks into ions, in the gas", "formula": "C9H12O4RuSi", "ligands": {"vtms": "vinyltrimethylsilane", "CO": "carbonyl"}, "about": "Each species is calculated as one molecule in vacuum, in its lowest form found. Molecules are chosen to fill series, and some have never been made.", "series": ["The ions of M(vtms)(CO)4, in the gas", "The ions of Ru(CO)4L (L neutral), in the gas", "Ions by the loss of vtms from M(vtms)(CO)4, in the gas", "Ions by the loss of L from Ru(CO)4L (L neutral), in the gas", "Ions by the loss of CO from M(vtms)(CO)4, in the gas", "Ions by the loss of CO from Ru(CO)4L (L neutral), in the gas"], "method": {"program": "PySCF 2.15.1, with density fitting. Our own code converges most of its orbitals, by direct minimisation, moves the atoms, and does some of its sums in a faster order.", "structures": "Relaxed in ωB97X-D3(BJ) and def2-TZVP (def2-SVP on C and H past 12 atoms), with core potentials beyond Kr, and with diffuse s and p functions for an anion. Differences of its forces gave the harmonic vibrations. Hirshfeld's charges and spins rest on spherical, spin-restricted Hartree–Fock atoms in their ground configurations, with fractional fillings.", "search": "A neutral's shapes, conformers and spins were searched with the learned potential OrbMol-v2, and then with DFT. Each ion was relaxed in its likely spins, first in def2-SVP, from the neutral's structure, from forms that the potential proposed and, with up to 8 atoms, from stretched and bent ones. It's the lowest form that any start reached, even if its bonds changed. Other isomers weren't searched for, and may lie lower. For Ru(vtms)(CO)4⁻, a low form with other bonds that the search had passed over was then tried in ωB97M-V. Whatever its spin, such a further form is given only if, with the shared terms, it's over 0.05 eV below the first in ωB97M-V, and below it in another functional too.", "energies": "Differences of single points on those structures, with all electrons and scalar relativity (X2C), in x2c-TZVPPall with diffuse s, p and d functions (on H, x2c-TZVPall with a diffuse s). Each electronic state is the lowest found in ωB97X-D3(BJ), and the other methods start from it. Open shells are unrestricted, and so is a singlet where that was found to lower it. The main method is ωB97M-V, whose VV10 term is added after convergence, and B2GP-PLYP is a double hybrid. Each species has the spin that is lowest in ωB97M-V, unless all three other functionals put another lower. PBE0, and r²SCAN more so, tend to spread a hole or an extra electron too widely, which makes such ions too stable. An anion counts only if it holds its electron, in ωB97M-V and at its own structure, since the energy of one that doesn't depends on the basis.", "shared_terms": "Every method's value includes the same spin–orbit shift, from two-component X2C with Boettger's screening, in a split-valence basis, with 30% exact and 70% non-collinear Slater exchange, whose spin part is scaled where a transition metal's spin would otherwise change. In tests that scaling itself lowered a state by up to 0.14 eV (2% of an ionisation energy), and which states had it isn't recorded. The shift can also miss much of a degenerate level's lowering, which matters most in small radicals of heavy metals. Adiabatic values and thresholds are for 0 K, with the same unscaled zero-point energies. Vertical ones have none. An affinity is positive where the anion lies below the neutral.", "neutrals_whose_search_was_refined_in_PBE0-D3(BJ)_in_dft": ["Ru(vtms)(CO)4", "Ru(CO)4", "SiMe3(vinyl)", "Ru(vtms)(CO)3", "CO"]}, "checks_against_measurements": ["On 24 measured vertical ionisation energies of transition metals' compounds (d⁰ and d¹⁰ halides and oxides, metallocenes and two carbonyls), ωB97M-V is off by a mean of 0.22 eV (2.3%), which passes the limit of 5% that was set beforehand, as do its trends. It had no case like this one, so this counts as unchecked.", "On 23 measured adiabatic ionisation energies of transition metals' compounds (small oxides, carbonyls, Cp compounds and three monofluorides), ωB97M-V is off by a mean of 0.22 eV (2.9%), which passes the limit of 5% that was set beforehand, as do its trends. It had no case like this one, so this counts as unchecked.", "On 36 measured adiabatic electron affinities of transition metals' compounds (mostly oxides and carbonyls, with only two halides), ωB97M-V is off by a mean of 0.20 eV (9.8%), which passes the limit of 12% that was set beforehand, as do its trends. It had no case like this one, so this counts as unchecked.", "On 14 measured vertical detachment energies (two thirds of them of metal halides' closed-shell anions), ωB97M-V is off by a mean of 0.13 eV (2.7%), but that is too few to judge. It gave no value for 1 more. Its mean signed error is -2.0%, and its largest is 0.22 eV. Its differences between related molecules are 17% off, and 5 of the 5 that are clearly not zero have the right sign. The other methods' mean errors are PBE0-D3(BJ) 11.1% on 14, r²SCAN-D4 15.0% on 14, B2GP-PLYP-D3(BJ) 5.4% on 14, CCSD(T) 1.2% on 14.", "On 16 measured thresholds of dissociative ionisation (of halomethanes, three hydrides and three carbonyls), ωB97M-V is off by a mean of 0.25 eV (2.1%), which passes the limit of 3% that was set beforehand, as do its trends. It had no case like this one, so this counts as unchecked.", "Vertical affinities and the other thresholds have no check of their own."], "check_of_the_search": "120 of these molecules, of up to 25 atoms, were drawn at random and calculated again from other starts, with twice the search. Of 63 main-group ones, 59 kept their ionisation energies and adiabatic affinity within 0.05 eV (about 0.5% of an ionisation energy), and in 1 a value changed by over 0.2 eV or only one search found the ion. Of 57 with a transition metal, 54 kept their ionisation energies and adiabatic affinity within 0.05 eV (about 0.5% of an ionisation energy), and in none a value changed by over 0.2 eV or only one search found the ion.", "check_in_a_second_code": "Psi4 1.11 repeated ωB97M-V's single points for 56 small molecules drawn at random, from its own first guess and with no search for the electronic state. Of 99 adiabatic ionisation energies and affinities, 88 agree within 0.02 eV (about 0.2% of an ionisation energy, or 1% of an affinity), and 9 differ by over 0.1 eV. In 8 of those Psi4's total energies are the higher, as they would be if it stopped in a higher state. The median difference is 0.3 meV. ", "doubts": ["Some of these results are doubtful; see the notes after them."], "ionisation": {"vertical_ionisation_energy": {"eV": {"ωB97M-V": 7.97, "PBE0-D3(BJ)": 8.02, "r²SCAN-D4": 8.03, "B2GP-PLYP-D3(BJ)": 8.31}, "agreement": "They agree on its sign, and span 0.34 eV (4% of ωB97M-V's).", "of_which_eV": {"spin–orbit": 0.0}}, "adiabatic_ionisation_energy": {"eV": {"ωB97M-V": 7.13, "PBE0-D3(BJ)": 7.24, "r²SCAN-D4": 7.38, "B2GP-PLYP-D3(BJ)": 7.52}, "agreement": "They agree on its sign, and span 0.39 eV (5% of ωB97M-V's).", "of_which_eV": {"zero-point": 0.03, "spin–orbit": 0.0}}, "the_ion's_relaxation_from_the_neutral's_structure_in_ωB97M-V_eV": -0.86, "the_orbital_that_is_emptied_in_ωB97M-V": {"percent_on": {"C 2p": 41, "Ru 4d": 38, "C 2s": 8, "O 2p": 6}, "rms_radius_Å": 2.0, "without_that_electron_it_is_a": "doublet"}}, "attachment": {"adiabatic_electron_affinity": {"eV": {"ωB97M-V": 0.62, "PBE0-D3(BJ)": 0.84, "r²SCAN-D4": 1.03, "B2GP-PLYP-D3(BJ)": 0.78}, "agreement": "They agree on its sign, and span 0.41 eV (66% of ωB97M-V's).", "of_which_eV": {"zero-point": 0.09, "spin–orbit": 0.0}}, "anion's_vertical_detachment_energy": {"eV": {"ωB97M-V": 1.75, "PBE0-D3(BJ)": 2.01, "r²SCAN-D4": 2.1, "B2GP-PLYP-D3(BJ)": 1.91}, "agreement": "They agree on its sign, and span 0.35 eV (20% of ωB97M-V's).", "of_which_eV": {"spin–orbit": 0.0}}, "the_extra_electron's_orbital_in_the_relaxed_anion_in_ωB97M-V": {"percent_on": {"C 2p": 45, "O 2p": 22, "Ru 4d": 17, "C 2s": 10, "beyond the free atoms' filled and partly filled shells": 5}, "rms_radius_Å": 2.0, "without_that_electron_it_is_a": "singlet"}, "notes": ["At the neutral's structure, Ru(vtms)(CO)4⁻ isn't bound in these calculations, so no vertical affinity is given."]}, "breaking": {"a_threshold_is": "The least energy that an electron has to bring, for two parts at rest in their lowest forms. An ion can appear later than that, since no barrier or rate of breaking is calculated, and attachment happens only at the molecule's resonances, which aren't calculated either. A negative threshold means that the step gives out energy. To break a bond into neutrals or an ion pair, an electron usually has to excite the molecule first, which can take several eV more than the energy given. Only the breaks that are listed were calculated, and another, such as one within a ligand or the loss of H2 or HX, may need less.", "breaks": [{"parts": [{"species": "Ru(CO)4", "name": "tetracarbonylruthenium", "spins": {"Ru(CO)4": "singlet", "Ru(CO)4⁺": "doublet", "Ru(CO)4⁻": "doublet"}, "in_ωB97M-V_eV": {"adiabatic ionisation energy": 7.14, "adiabatic electron affinity": 1.7}}, {"species": "SiMe3(vinyl)", "name": "vinyltrimethylsilane", "spins": {"SiMe3(vinyl)": "singlet", "SiMe3(vinyl)⁺": "doublet"}, "in_ωB97M-V_eV": {"adiabatic ionisation energy": 9.09}, "notes": ["No form of SiMe3(vinyl)⁻ was found that holds its electron and lies less than 1 eV above SiMe3(vinyl), in ωB97X-D3(BJ) and without zero-point energy."]}], "thresholds": [{"bond dissociation energy at 0 K": "Ru(vtms)(CO)4 → Ru(CO)4 + SiMe3(vinyl)", "eV": {"ωB97M-V": 1.31, "PBE0-D3(BJ)": 1.28, "r²SCAN-D4": 1.29, "B2GP-PLYP-D3(BJ)": 1.38}, "agreement": "They agree on its sign, and span 0.10 eV (8% of ωB97M-V's).", "of_which_eV": {"zero-point": -0.1, "spin–orbit": 0.0}}, {"dissociative ionisation": "e⁻ + Ru(vtms)(CO)4 → Ru(CO)4⁺ + SiMe3(vinyl) + 2 e⁻", "eV": {"ωB97M-V": 8.45, "PBE0-D3(BJ)": 8.76, "r²SCAN-D4": 9.01, "B2GP-PLYP-D3(BJ)": 9.17}, "agreement": "They agree on its sign, and span 0.72 eV (9% of ωB97M-V's).", "of_which_eV": {"zero-point": -0.09, "spin–orbit": 0.0}, "dissociation_energy_of_Ru(vtms)(CO)4⁺_into_these_in_ωB97M-V_eV": 1.31}, {"dissociative ionisation": "e⁻ + Ru(vtms)(CO)4 → Ru(CO)4 + SiMe3(vinyl)⁺ + 2 e⁻", "eV": {"ωB97M-V": 10.39, "PBE0-D3(BJ)": 10.18, "r²SCAN-D4": 10.06, "B2GP-PLYP-D3(BJ)": 10.53}, "agreement": "They agree on its sign, and span 0.47 eV (5% of ωB97M-V's).", "of_which_eV": {"zero-point": -0.18, "spin–orbit": 0.0}, "dissociation_energy_of_Ru(vtms)(CO)4⁺_into_these_in_ωB97M-V_eV": 3.26}, {"dissociative attachment": "e⁻ + Ru(vtms)(CO)4 → Ru(CO)4⁻ + SiMe3(vinyl)", "eV": {"ωB97M-V": -0.39, "PBE0-D3(BJ)": -0.64, "r²SCAN-D4": -0.83, "B2GP-PLYP-D3(BJ)": -0.58}, "agreement": "They agree on its sign, and span 0.44 eV (113% of ωB97M-V's).", "of_which_eV": {"zero-point": -0.14, "spin–orbit": 0.0}, "dissociation_energy_of_Ru(vtms)(CO)4⁻_into_these_in_ωB97M-V_eV": 0.23}, {"ion pair": "e⁻ + Ru(vtms)(CO)4 → Ru(CO)4⁻ + SiMe3(vinyl)⁺ + e⁻", "eV": {"ωB97M-V": 8.7, "PBE0-D3(BJ)": 8.26, "r²SCAN-D4": 7.94, "B2GP-PLYP-D3(BJ)": 8.57}, "agreement": "They agree on its sign, and span 0.76 eV (9% of ωB97M-V's).", "of_which_eV": {"zero-point": -0.21, "spin–orbit": 0.0}}]}, {"parts": [{"species": "Ru(vtms)(CO)3", "name": "tricarbonyl(vinyltrimethylsilane)ruthenium", "spins": {"Ru(vtms)(CO)3": "singlet", "Ru(vtms)(CO)3⁺": "doublet", "Ru(vtms)(CO)3⁻": "doublet"}, "in_ωB97M-V_eV": {"adiabatic ionisation energy": 6.8, "adiabatic electron affinity, to Ru(vtms)(CO)3⁻ (rearranged)": 1.58}, "notes": ["Ru(vtms)(CO)3 has 1 further Ru–H contact at a bonding distance (2.00 Å).", "Ru(vtms)(CO)3⁻ has 1 stretched or broken Ru–H bond (3.21 Å)."]}, {"species": "CO", "name": "carbon monoxide", "spins": {"CO": "singlet", "CO⁺": "doublet"}, "in_ωB97M-V_eV": {"adiabatic ionisation energy": 14.21}, "notes": ["No form of CO⁻ was found that holds its electron and lies less than 1 eV above CO, in ωB97X-D3(BJ) and without zero-point energy."]}], "thresholds": [{"bond dissociation energy at 0 K": "Ru(vtms)(CO)4 → Ru(vtms)(CO)3 + CO", "eV": {"ωB97M-V": 1.19, "PBE0-D3(BJ)": 1.36, "r²SCAN-D4": 1.4, "B2GP-PLYP-D3(BJ)": 1.36}, "agreement": "They agree on its sign, and span 0.21 eV (18% of ωB97M-V's).", "of_which_eV": {"zero-point": -0.1, "spin–orbit": 0.0}}, {"dissociative ionisation": "e⁻ + Ru(vtms)(CO)4 → Ru(vtms)(CO)3⁺ + CO + 2 e⁻", "eV": {"ωB97M-V": 7.99, "PBE0-D3(BJ)": 8.34, "r²SCAN-D4": 8.59, "B2GP-PLYP-D3(BJ)": 8.65}, "agreement": "They agree on its sign, and span 0.66 eV (8% of ωB97M-V's).", "of_which_eV": {"zero-point": -0.11, "spin–orbit": 0.0}, "dissociation_energy_of_Ru(vtms)(CO)4⁺_into_these_in_ωB97M-V_eV": 0.86}, {"dissociative ionisation": "e⁻ + Ru(vtms)(CO)4 → Ru(vtms)(CO)3 + CO⁺ + 2 e⁻", "eV": {"ωB97M-V": 15.4, "PBE0-D3(BJ)": 15.33, "r²SCAN-D4": 15.24, "B2GP-PLYP-D3(BJ)": 15.38}, "agreement": "They agree on its sign, and span 0.16 eV (1% of ωB97M-V's).", "of_which_eV": {"zero-point": -0.09, "spin–orbit": 0.0}, "dissociation_energy_of_Ru(vtms)(CO)4⁺_into_these_in_ωB97M-V_eV": 8.27}, {"dissociative attachment": "e⁻ + Ru(vtms)(CO)4 → Ru(vtms)(CO)3⁻ (rearranged) + CO", "eV": {"ωB97M-V": -0.39, "PBE0-D3(BJ)": -0.44, "r²SCAN-D4": -0.5, "B2GP-PLYP-D3(BJ)": -0.51}, "agreement": "They agree on its sign, and span 0.12 eV (31% of ωB97M-V's).", "of_which_eV": {"zero-point": -0.19, "spin–orbit": 0.0}, "dissociation_energy_of_Ru(vtms)(CO)4⁻_into_these_in_ωB97M-V_eV": 0.23}, {"ion pair": "e⁻ + Ru(vtms)(CO)4 → Ru(vtms)(CO)3⁻ (rearranged) + CO⁺ + e⁻", "eV": {"ωB97M-V": 13.82, "PBE0-D3(BJ)": 13.54, "r²SCAN-D4": 13.34, "B2GP-PLYP-D3(BJ)": 13.52}, "agreement": "They agree on its sign, and span 0.48 eV (3% of ωB97M-V's).", "of_which_eV": {"zero-point": -0.18, "spin–orbit": 0.0}}]}], "notes": ["In ωB97M-V the lowest dissociative ionisation here is e⁻ + Ru(vtms)(CO)4 → Ru(vtms)(CO)3⁺ + CO + 2 e⁻, at 7.99 eV. It's the lowest in the other methods too.", "In ωB97M-V the lowest dissociative attachment here is e⁻ + Ru(vtms)(CO)4 → Ru(vtms)(CO)3⁻ (rearranged) + CO, at -0.39 eV. Another is lower in PBE0-D3(BJ), r²SCAN-D4 and B2GP-PLYP-D3(BJ).", "Of the thresholds given, the lowest whose ion keeps its own bonds is e⁻ + Ru(vtms)(CO)4 → Ru(CO)4⁻ + SiMe3(vinyl), at -0.39 eV."]}, "structures": [{"species": "Ru(vtms)(CO)4", "spin": "singlet", "in_ωB97X-D3(BJ)": {"parts": [{"part": "Ru", "count": 1, "Hirshfeld_charge_e": 0.24}, {"part": "vtms", "count": 1, "distances_Å": {"Ru–C": [2.194, 2.213]}, "Hirshfeld_charge_e": -0.18}, {"part": "CO", "count": 2, "distances_Å": {"Ru–C": 1.942}, "Hirshfeld_charge_e": 0.03}, {"part": "CO", "count": 2, "distances_Å": {"Ru–C": 1.935}, "Hirshfeld_charge_e": -0.06}], "angles_degrees": {"C–Ru–C": [90, 91, 92, 109, 176], "C–Ru–vtms": [86, 91, 125, 126]}, "zero_point_energy_eV": 5.194, "atoms_Å": "Ru 0.000 0.000 0.000; C -0.288 0.018 2.175; C -0.654 1.304 1.664; Si -2.392 1.992 1.676; C -2.969 2.537 -0.022; C -2.370 3.500 2.792; C -3.595 0.747 2.399; H -1.071 -0.677 2.495; H 0.647 -0.108 2.731; H 0.093 2.096 1.805; H -3.126 1.689 -0.706; H -2.231 3.210 -0.487; H -3.922 3.085 0.056; H -3.373 3.950 2.874; H -2.032 3.236 3.807; H -1.688 4.272 2.400; H -4.601 1.197 2.441; H -3.678 -0.183 1.820; H -3.305 0.483 3.428; C -1.767 -0.781 -0.196; O -2.782 -1.278 -0.336; C 1.760 0.765 0.325; O 2.777 1.223 0.548; C 0.790 -1.711 -0.439; O 1.273 -2.714 -0.694; C -0.224 1.045 -1.622; O -0.358 1.660 -2.575"}}, {"species": "Ru(vtms)(CO)4⁺", "spin": "doublet", "⟨S²⟩_in_ωB97M-V": 0.75, "starts_relaxed": {"by the learned potential": 31, "by DFT": 3}, "in_ωB97X-D3(BJ)": {"parts": [{"part": "Ru", "count": 1, "Hirshfeld_charge_e": 0.34, "Hirshfeld_spin": 0.61}, {"part": "vtms", "count": 1, "distances_Å": {"Ru–C": [2.444, 2.463]}, "Hirshfeld_charge_e": 0.26, "Hirshfeld_spin": 0.13}, {"part": "CO", "count": 1, "distances_Å": {"Ru–C": 1.972}, "Hirshfeld_charge_e": 0.09, "Hirshfeld_spin": 0.07}, {"part": "CO", "count": 2, "distances_Å": {"Ru–C": 1.986}, "Hirshfeld_charge_e": 0.12, "Hirshfeld_spin": 0.06}, {"part": "CO", "count": 1, "distances_Å": {"Ru–C": 1.939}, "Hirshfeld_charge_e": 0.09, "Hirshfeld_spin": 0.08}], "angles_degrees": {"C–Ru–C": [89, 90, 93, 94, 97, 174], "C–Ru–vtms": [89, 90, 101, 162]}, "zero_point_energy_eV": 5.223, "atoms_Å": "Ru 0.000 0.000 0.000; C -0.767 2.198 -0.804; C 0.072 1.687 -1.767; Si 1.932 2.031 -2.025; C 1.990 3.119 -3.534; C 2.654 2.887 -0.533; C 2.764 0.389 -2.338; H -1.857 2.149 -0.905; H -0.391 2.879 -0.032; H -0.433 1.224 -2.628; H 3.037 3.334 -3.801; H 1.483 4.080 -3.359; H 1.517 2.635 -4.403; H 2.916 2.193 0.278; H 2.001 3.678 -0.131; H 3.592 3.378 -0.840; H 2.772 -0.254 -1.443; H 3.813 0.552 -2.631; H 2.277 -0.163 -3.159; C -1.761 -0.204 0.864; O -2.760 -0.355 1.370; C 0.703 1.103 1.494; O 1.059 1.714 2.373; C -0.507 -1.082 -1.576; O -0.801 -1.708 -2.467; C 0.832 -1.567 0.782; O 1.288 -2.484 1.262"}}, {"species": "Ru(vtms)(CO)4⁻", "spin": "doublet", "⟨S²⟩_in_ωB97M-V": 0.76, "starts_relaxed": {"by the learned potential": 27, "by DFT": 3}, "in_ωB97X-D3(BJ)": {"parts": [{"part": "Ru", "count": 1, "Hirshfeld_charge_e": 0.24, "Hirshfeld_spin": 0.22}, {"part": "vtms", "count": 1, "distances_Å": {"Ru–C": [2.178, 2.196]}, "Hirshfeld_charge_e": -0.44, "Hirshfeld_spin": 0.07}, {"part": "CO", "count": 1, "distances_Å": {"Ru–C": 1.898}, "Hirshfeld_charge_e": -0.15, "Hirshfeld_spin": 0.06}, {"part": "CO", "count": 1, "distances_Å": {"Ru–C": 2.174}, "Hirshfeld_charge_e": -0.32, "Hirshfeld_spin": 0.6}, {"part": "CO", "count": 2, "distances_Å": {"Ru–C": 1.903}, "Hirshfeld_charge_e": -0.17, "Hirshfeld_spin": 0.03}], "angles_degrees": {"C–Ru–C": [85, 86, 93, 95, 107, 178], "C–Ru–vtms": [84, 96, 125, 126]}, "zero_point_energy_eV": 5.106, "atoms_Å": "Ru 0.000 0.000 0.000; C -0.176 0.106 2.168; C -0.568 1.376 1.615; Si -2.292 2.019 1.615; C -2.885 2.613 -0.068; C -2.387 3.522 2.762; C -3.528 0.765 2.286; H -0.940 -0.560 2.584; H 0.797 0.025 2.666; H 0.198 2.162 1.659; H -3.023 1.770 -0.761; H -2.137 3.287 -0.518; H -3.840 3.160 0.014; H -3.408 3.940 2.807; H -2.081 3.249 3.786; H -1.710 4.319 2.413; H -4.539 1.206 2.299; H -3.569 -0.154 1.684; H -3.267 0.485 3.320; C -1.711 -0.785 -0.244; O -2.697 -1.331 -0.503; C 1.988 0.821 0.314; O 2.974 0.834 -0.334; C 0.922 -1.618 -0.395; O 1.489 -2.589 -0.654; C -0.043 1.032 -1.609; O -0.068 1.647 -2.585"}}], "notes_on_the_results": {"doubts": ["ωB97M-V lies 0.35 eV outside the other functionals' range for e⁻ + Ru(vtms)(CO)4 → Ru(vtms)(CO)3⁺ + CO + 2 e⁻ (and over 0.3 eV for 1 more threshold), so the main value is unsure. In smaller compounds of transition metals where it did so, CCSD(T) usually lay towards the others."]}, "run_times": ["ωB97X-D3(BJ) relaxations of a neutral species, with its vibrations, and its single points in four functionals and with spin–orbit coupling, and its ions at that structure, its Hartree–Fock orbitals and its dipole in small fields, in PySCF, 2 runs (25 to 27 atoms): 2,064 to 3,417 s each on 16 vCPUs (AMD EPYC).", "search over the ions' shapes, conformers and spins, with the learned potential OrbMol-v2, 4 runs (9 to 27 atoms): 23 to 235 s each on 4 vCPUs (AMD EPYC, Intel Xeon).", "ωB97X-D3(BJ) relaxations of a cation, with its vibrations, and its single points in four functionals and with spin–orbit coupling, in PySCF, 2 runs (25 to 27 atoms): 2,079 to 4,656 s each on 16 vCPUs (AMD EPYC).", "ωB97X-D3(BJ) relaxations of an anion, with its vibrations, and its single points in four functionals and with spin–orbit coupling, in PySCF, 2 runs (25 to 27 atoms): 4,549 to 7,160 s each on 16 vCPUs (AMD EPYC).", "ωB97X-D3(BJ) relaxations of an anion, with a single point in ωB97M-V, in PySCF (27 atoms): 271 s on 16 vCPUs (AMD EPYC).", "ωB97X-D3(BJ) relaxations of a neutral species, with its vibrations, and its single points in four functionals and with spin–orbit coupling, and its ions at that structure, its Hartree–Fock orbitals and its dipole in small fields, in PySCF, 2 runs (9 to 18 atoms): 507 to 1,235 s each on 8 vCPUs (AMD EPYC).", "ωB97X-D3(BJ) relaxations of a cation, with its vibrations, and its single points in four functionals and with spin–orbit coupling, in PySCF, 2 runs (9 to 18 atoms): 427 to 1,551 s each on 8 vCPUs (AMD EPYC, Intel Xeon).", "ωB97X-D3(BJ) relaxations of an anion, with its vibrations, and its single points in four functionals and with spin–orbit coupling, in PySCF (9 atoms): 1,226 s on 8 vCPUs (AMD EPYC).", "ωB97X-D3(BJ) relaxations of an anion, in PySCF (18 atoms): 244 s on 8 vCPUs (AMD EPYC).", "ωB97X-D3(BJ) relaxations of a neutral species, with its vibrations, and its single points in four functionals and with spin–orbit coupling, and its ions at that structure, its Hartree–Fock orbitals and its dipole in small fields, in PySCF (2 atoms): 21 s on 4 vCPUs (AMD EPYC).", "ωB97X-D3(BJ) relaxations of a cation, with its vibrations, and its single points in four functionals and with spin–orbit coupling, in PySCF (2 atoms): 26 s on 4 vCPUs (AMD EPYC).", "ωB97X-D3(BJ) relaxations of an anion, in PySCF (2 atoms): 14 s on 4 vCPUs (AMD EPYC)."]}